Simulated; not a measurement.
{"formula": "NiGaSi", "space_group": "F-43m", "property": "orbital make-up of the electronic states", "method": {"name": "r²SCAN, with Löwdin's projections of the states", "program": "our DFT code", "known_error": "In our tests on 61 crystals, our DFT code and VASP agreed within 0.05 eV on a centre and 1 point on a share nine times in ten, but another choice of orbitals often changes a share by 10 to 60% of itself, and typically moves a centre by 0.1 eV, or by 0.3 for an early metal's d and 0.7 for a metal's p."}, "notes": ["Our DFT code projects the states on free atoms' orbitals, made orthogonal by Löwdin's method, and our own script averages over energy, so counts and shares are approximate.", "A shell's centre is the mean energy of the middle 80% of its filled states, over all its element's atoms, and its marks are the means around their 10% and 90% points. Its count includes its share of the bonds, so a formally empty shell has one too.", "Energies are from the Fermi level, and states are counted down to −12 eV, or −17 for Ga 4s, Ga 4p and Si 3p. A shell may have gaps between its marks, so its centre is a mean and needn't be a level. Weight in a distant band can pull a mark far out, and the centre too.", "Densities of states are of both spins, and are converged to about 5%, except beside narrow peaks and in dips. Those at the Fermi level are averaged over about 0.1 eV, so beside a steep edge they take in its tail.", "The rest of the states lies in shells that aren't named, such as most elements' outer s, or in no orbital, as between the atoms. Most metals' empty p shells aren't projected on, so their neighbours' counts and shares take in part of that weight."], "caution": "The crystal's structure or ground state is in some doubt; see the notes after the results.", "values": {"filled_shells": {"Ni 3d": {"electrons_per_atom": 8.9, "centre_eV": -2.72, "lower_mark_eV": -4.4, "upper_mark_eV": -1.4}, "Ga 4s": {"electrons_per_atom": 1.1, "centre_eV": -7.21, "lower_mark_eV": -10.9, "upper_mark_eV": -2.9}, "Ga 4p": {"electrons_per_atom": 2.2, "centre_eV": -4.55, "lower_mark_eV": -10.0, "upper_mark_eV": -0.8}, "Si 3p": {"electrons_per_atom": 2.8, "centre_eV": -4.07, "lower_mark_eV": -8.3, "upper_mark_eV": -0.8}}, "states_at_the_fermi_level_per_eV_per_atom": 0.3, "mean_states_per_eV_per_atom_in_ranges_from_the_fermi_level": {"−1.5 to 0 eV": 0.47, "−0.3 to 0 eV": 0.33, "0 to 0.3 eV": 0.28, "0 to 1.5 eV": 0.23}, "shares_at_the_fermi_level_percent": {"Si 3p": 35, "Ni 3d": 26, "Ga 4p": 25, "Ga 4s": 3, "the rest": 11}, "states_at_the_fermi_level_per_eV_per_atom_of_its_element": {"Ni 3d": 0.23, "Ga 4s": 0.029, "Ga 4p": 0.22, "Si 3p": 0.32}}, "structure": {"cell": {"a": 5.497}, "sites": [["Ni", "4a", 0, 0, 0], ["Ga", "4c", 0.25, 0.25, 0.25], ["Si", "4d", 0.75, 0.75, 0.75]], "relaxed_in": "r²SCAN", "starting_structure": "a calculated one from the Alexandria database"}, "ground_state": {"method": "r²SCAN", "program": "our DFT code", "energy_above_hull_meV_per_atom": 23, "magnetic_order": "none"}, "notes_on_the_results": {"notes": ["Within 1.5 eV of the Fermi level the density of states, per eV and atom and averaged over about 0.1 eV, is highest (0.71) at −1.45 eV. Within 1.5 eV of the Fermi level it is lowest (0.17) at +0.75 eV.", "The remaining notes are on the crystal's structure and ground state.", "Another structure of this formula, one built by analogy with a form of PtGaSi, in space group P4/nmm, lies 23 meV per atom below the crystal."]}, "run_times": {"this_property": ["Our DFT code, r²SCAN single point with density of states (3 atoms, 11×11×11 k-mesh, 21×21×21 k-mesh for the density of states): 12 s on 4 vCPUs (AMD EPYC)."]}}